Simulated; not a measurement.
{"formula": "UB2O6", "space_group": "C2/c", "property": "infrared spectrum", "method": {"name": "r²SCAN+rVV10, from the harmonic vibrations at Γ and the Born charges, with the response to a field in r²SCAN", "program": "dft", "known_error": "In our tests of r²SCAN on 200 measured infrared and Raman lines of 41 crystals, half of the frequencies were within 1.6% and nine in ten within 7%, soft ones worst, but no intensity was compared with a measurement."}, "notes": ["By symmetry, the optical modes are 13Ag + 14Bg, seen in Raman spectra alone; and 12Au + 12Bu, seen in infrared spectra alone.", "Only a few kinds of bond are examined in naming a mode's motion, so it may also stretch others.", "The lines are at their harmonic, transverse frequencies. Stability away from Γ wasn't calculated. Intensities are areas, averaged over directions and for a mole of the formula as it's written. A relative one has the largest as 100, and is null where symmetry forbids the line. Brackets give the direction of the field that is absorbed. Only the main shares of the kinetic energy are given.", "In our test on UO₂F₂, two programs' U–O stretches differed by 5 to 7%.", "The values leave out spin–orbit coupling.", "The remaining notes are on the crystal's structure and ground state.", "Where empty 5f levels set the gap, that in r²SCAN+rVV10 can be far narrower than a hybrid functional's, and we haven't tested it against measurement.", "With spin–orbit coupling a gap in r²SCAN+rVV10 is usually too narrow, so it needn't be nearer the real one than the gap without."], "values": {"infrared_active_lines": 24, "strongest_line_cm-1": 1399, "its_intensity_km_per_mol": 3688, "total_intensity_km_per_mol": 8474, "highest_polar_longitudinal_frequency_cm-1": 1574, "lines": [{"frequency_cm-1": 24, "symmetry": "Ag", "relative_intensity": null, "raman_active": true, "kinetic_energy": "U 69%, O 25%"}, {"frequency_cm-1": 25, "symmetry": "Bg", "relative_intensity": null, "raman_active": true, "kinetic_energy": "U 68%, O 26%"}, {"frequency_cm-1": 68, "symmetry": "Bg", "relative_intensity": null, "raman_active": true, "kinetic_energy": "U 80%, O 19%"}, {"frequency_cm-1": 76, "symmetry": "Ag", "relative_intensity": null, "raman_active": true, "kinetic_energy": "O 95%"}, {"frequency_cm-1": 115, "symmetry": "Au (∥ b)", "relative_intensity": 0, "raman_active": false, "kinetic_energy": "O 95%"}, {"frequency_cm-1": 127, "symmetry": "Bg", "relative_intensity": null, "raman_active": true, "kinetic_energy": "O 67%, B 31%"}, {"frequency_cm-1": 137, "symmetry": "Bu (⊥ b)", "relative_intensity": 0, "raman_active": false, "kinetic_energy": "O 69%, B 20%"}, {"frequency_cm-1": 184, "symmetry": "Ag", "relative_intensity": null, "raman_active": true, "kinetic_energy": "O 57%, U 22%, B 21%"}, {"frequency_cm-1": 184, "symmetry": "Bu (⊥ b)", "relative_intensity": 0, "raman_active": false, "kinetic_energy": "O 100%"}, {"frequency_cm-1": 185, "symmetry": "Au (∥ b)", "relative_intensity": 8, "raman_active": false, "kinetic_energy": "O 53%, U 27%, B 20%"}, {"frequency_cm-1": 188, "symmetry": "Bg", "relative_intensity": null, "raman_active": true, "kinetic_energy": "O 100%"}, {"frequency_cm-1": 194, "symmetry": "Au (∥ b)", "relative_intensity": 0, "raman_active": false, "kinetic_energy": "O 94%"}, {"frequency_cm-1": 200, "symmetry": "Bu (⊥ b)", "relative_intensity": 0, "raman_active": false, "kinetic_energy": "O 83%"}, {"frequency_cm-1": 200, "symmetry": "Ag", "relative_intensity": null, "raman_active": true, "kinetic_energy": "O 93%"}, {"frequency_cm-1": 212, "symmetry": "Bg", "relative_intensity": null, "raman_active": true, "kinetic_energy": "O 83%"}, {"frequency_cm-1": 226, "symmetry": "Bg", "relative_intensity": null, "raman_active": true, "kinetic_energy": "O 91%"}, {"frequency_cm-1": 227, "symmetry": "Au (∥ b)", "relative_intensity": 0, "raman_active": false, "kinetic_energy": "O 99%"}, {"frequency_cm-1": 243, "symmetry": "Ag", "relative_intensity": null, "raman_active": true, "kinetic_energy": "O 92%"}, {"frequency_cm-1": 244, "symmetry": "Bu (⊥ b)", "relative_intensity": 9, "raman_active": false, "kinetic_energy": "O 57%, U 32%"}, {"frequency_cm-1": 245, "symmetry": "Au (∥ b)", "relative_intensity": 2, "raman_active": false, "kinetic_energy": "O 93%"}, {"frequency_cm-1": 247, "symmetry": "Bu (⊥ b)", "relative_intensity": 0, "raman_active": false, "kinetic_energy": "O 96%"}, {"frequency_cm-1": 255, "symmetry": "Ag", "relative_intensity": null, "raman_active": true, "kinetic_energy": "O 97%"}, {"frequency_cm-1": 270, "symmetry": "Bg", "relative_intensity": null, "raman_active": true, "kinetic_energy": "O 73%, U 22%"}, {"frequency_cm-1": 399, "symmetry": "Au (∥ b)", "relative_intensity": 5, "raman_active": false, "kinetic_energy": "O 92%"}, {"frequency_cm-1": 400, "symmetry": "Ag", "relative_intensity": null, "raman_active": true, "kinetic_energy": "O 92%"}, {"frequency_cm-1": 425, "symmetry": "Bu (⊥ b)", "relative_intensity": 0, "raman_active": false, "kinetic_energy": "O 96%"}, {"frequency_cm-1": 425, "symmetry": "Bg", "relative_intensity": null, "raman_active": true, "kinetic_energy": "O 96%"}, {"frequency_cm-1": 581, "symmetry": "Au (∥ b)", "relative_intensity": 0, "raman_active": false, "kinetic_energy": "B 88%"}, {"frequency_cm-1": 583, "symmetry": "Ag", "relative_intensity": null, "raman_active": true, "kinetic_energy": "B 86%"}, {"frequency_cm-1": 642, "symmetry": "Bu (⊥ b)", "relative_intensity": 17, "raman_active": false, "kinetic_energy": "B 63%, O 36%"}, {"frequency_cm-1": 647, "symmetry": "Bg", "relative_intensity": null, "raman_active": true, "kinetic_energy": "B 62%, O 37%"}, {"frequency_cm-1": 690, "symmetry": "Ag", "relative_intensity": null, "raman_active": true, "kinetic_energy": "O 70%, B 30%"}, {"frequency_cm-1": 690, "symmetry": "Au (∥ b)", "relative_intensity": 9, "raman_active": false, "kinetic_energy": "O 70%, B 30%"}, {"frequency_cm-1": 722, "symmetry": "Bu (⊥ b)", "relative_intensity": 1, "raman_active": false, "kinetic_energy": "O 85%, B 15%"}, {"frequency_cm-1": 723, "symmetry": "Bg", "relative_intensity": null, "raman_active": true, "kinetic_energy": "O 85%"}, {"frequency_cm-1": 770, "symmetry": "Ag", "relative_intensity": null, "raman_active": true, "kinetic_energy": "O 90%"}, {"frequency_cm-1": 777, "symmetry": "Au (∥ b)", "relative_intensity": 1, "raman_active": false, "kinetic_energy": "O 88%"}, {"frequency_cm-1": 865, "symmetry": "Ag", "relative_intensity": null, "raman_active": true, "kinetic_energy": "O 98%"}, {"frequency_cm-1": 891, "symmetry": "Au (∥ b)", "relative_intensity": 0, "raman_active": false, "kinetic_energy": "O 100%"}, {"frequency_cm-1": 930, "symmetry": "Bu (⊥ b)", "relative_intensity": 20, "raman_active": false, "kinetic_energy": "O 86%"}, {"frequency_cm-1": 964, "symmetry": "Bg", "relative_intensity": null, "raman_active": true, "kinetic_energy": "O 84%"}, {"frequency_cm-1": 1100, "symmetry": "Bu (⊥ b)", "relative_intensity": 0, "raman_active": false, "kinetic_energy": "O 99%", "motion": "stretches B–O"}, {"frequency_cm-1": 1101, "symmetry": "Bg", "relative_intensity": null, "raman_active": true, "kinetic_energy": "O 99%", "motion": "stretches B–O"}, {"frequency_cm-1": 1247, "symmetry": "Ag", "relative_intensity": null, "raman_active": true, "kinetic_energy": "B 55%, O 45%", "motion": "stretches B–O"}, {"frequency_cm-1": 1248, "symmetry": "Au (∥ b)", "relative_intensity": 50, "raman_active": false, "kinetic_energy": "B 55%, O 45%", "motion": "stretches B–O"}, {"frequency_cm-1": 1271, "symmetry": "Bu (⊥ b)", "relative_intensity": 1, "raman_active": false, "kinetic_energy": "B 87%", "motion": "stretches B–O"}, {"frequency_cm-1": 1272, "symmetry": "Bg", "relative_intensity": null, "raman_active": true, "kinetic_energy": "B 87%", "motion": "stretches B–O"}, {"frequency_cm-1": 1399, "symmetry": "Bu (⊥ b)", "relative_intensity": 100, "raman_active": false, "kinetic_energy": "B 73%, O 26%", "motion": "stretches B–O"}, {"frequency_cm-1": 1402, "symmetry": "Bg", "relative_intensity": null, "raman_active": true, "kinetic_energy": "B 74%, O 26%", "motion": "stretches B–O"}, {"frequency_cm-1": 1466, "symmetry": "Ag", "relative_intensity": null, "raman_active": true, "kinetic_energy": "B 69%, O 31%", "motion": "stretches B–O"}, {"frequency_cm-1": 1480, "symmetry": "Au (∥ b)", "relative_intensity": 4, "raman_active": false, "kinetic_energy": "B 69%, O 31%", "motion": "stretches B–O"}]}, "structure": {"cell": {"a": 12.511, "b": 4.169, "c": 10.215, "beta": 122.77}, "sites": [["U", "4e", 0, 0.2255, 0.25], ["B", "8f", 0.1998, 0.3682, 0.7511], ["O", "8f", 0.0913, 0.2307, 0.4565], ["O", "8f", 0.1046, 0.2586, 0.7608], ["O", "8f", 0.1994, 0.3021, 0.233]], "relaxed_in": "r²SCAN+rVV10", "starting_structure": "a measured one from the Crystallography Open Database"}, "ground_state": {"method": "r²SCAN+rVV10", "program": "dft", "energy_above_hull_meV_per_atom": 0, "magnetic_order": "none"}, "notes_on_the_results": {"notes": ["The Born charges, as means over directions and each element's atoms, are 5.15 for U, 2.52 for B and −1.70 for O. A line's dipole needn't follow from the mean Born charges, since their principal values run from 1.39 to 3.52 for B and from −3.10 to −0.60 for O."]}, "run_times": {"this_property": ["r²SCAN+rVV10 finite-difference Γ-point phonons with their ground state (18 atoms, 81 k-points): 11 min on 16 vCPUs (AMD EPYC).", "r²SCAN DFPT permittivity and Born charges with their ground state (18 atoms, 81 k-points, 160-point k-mesh for the field's response in a reduced basis, 504-point k-mesh for the sum of the electric susceptibility): 2.9 min on 16 vCPUs (AMD EPYC).", "Together these used 3.6 vCPU-hours."]}}